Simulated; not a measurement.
{"formula": "ZnAl2Se4", "space_group": "I-4", "property": "point defect", "of": {"defect": "interstitial H"}, "method": {"name": "DD-RSH-CAM supercell at one k-point, with the atoms held where r²SCAN left them after a search in PBEsol, and corrected for its size", "program": "VASP 6.6.1, with our DFT code for the band gap and the permittivities, and pydefect 0.10.1 for the correction", "known_error": "Hydrogen's levels were 0.13 eV from measured ones on average in eight semiconductors, though in wide gaps it came out deep where a shallow state is also seen."}, "notes": ["Charges from +1 to −1 were calculated, in a supercell of 56 atoms whose images lie 11.1 Å apart. There, at one mean-value k-point, away from Γ, VASP relaxed nine defect structures with PBEsol, and then, with r²SCAN, the best at each charge that the defect held. A relaxation stops, often at its first step in the second functional, once it is predicted to gain under 4 meV more in the first or 8 meV in the second, and that gain is counted. One that runs out of steps may have up to 50 meV left. The size correction (after Kumagai and Oba) uses a static permittivity of 8.3 to 8.4 by axis.", "VASP then ran DD-RSH-CAM on four of the defect's structures and on the perfect cell, with the atoms held. Those are the states that were stable in r²SCAN or might become so, and the hybrid hasn't tested any other charge. The valence-band top is the perfect cell's highest level, moved by r²SCAN's step from its k-point to the true top, and the gap of 3.9 eV is DD-RSH-CAM's by our DFT code. DD-RSH-CAM's share of exact exchange falls from 100% at short range to 18% at long range, which is the inverse of the crystal's electronic permittivity, and is half way between at 0.4 Å.", "Only its likeliest places were calculated, so a lower one may have been missed. Only the nearest neighbours are listed, so longer bonds may be left out.", "The remaining notes are on the crystal's structure and ground state.", "The gap in r²SCAN is typically 20 to 30% too narrow, by our tests."], "caution": "The crystal's structure or ground state is in some doubt; see the notes after the results.", "structure": {"cell": {"a": 5.571, "c": 10.909}, "sites": [["Zn", "2a", 0, 0, 0], ["Al", "2b", 0, 0, 0.5], ["Al", "2c", 0, 0.5, 0.25], ["Se", "8g", 0.2385, 0.2511, 0.6313]], "relaxed_in": "r²SCAN", "starting_structure": "a measured one from the Crystallography Open Database"}, "values": {"host_band_gap_eV": 3.91, "stable_charges": [1, -1], "transition_levels": [{"charges": "+1/-1", "above_valence_band_eV": 2.35, "below_conduction_band_eV": 1.55}]}, "ground_state": {"method": "r²SCAN", "program": "our DFT code", "energy_above_hull_meV_per_atom": 0, "magnetic_order": "none"}, "notes_on_the_results": {"notes": ["As the Fermi level rises through the gap, the defect's charge goes from +1 to −1. (+1/−1) lies 2.35 eV above the valence-band top and 1.55 eV below the conduction-band bottom. It takes more than one electron at once (negative U), and there the charge 0 lies 1.00 eV higher.", "Counting from the valence-band top, the study from r²SCAN's energies, in HSE06's gap of 3.3 eV, has (+1/−1) at 1.90 eV. That puts (+1/−1) 1.40 eV below HSE06's conduction-band bottom.", "At a charge of +1, it has 1 Se at 1.50 Å. At a charge of −1, it has 2 Al at 1.74 Å.", "The remaining notes are on the crystal's structure and ground state.", "Only estimates put some other structures of this formula higher, so one may still be lower. They rest partly on a stored DFT result in our DFT code's r²SCAN+rVV10, shifted by a fit to the scale of our DFT code's r²SCAN, and partly on a structure that a learned potential relaxed, and DFT didn't."]}, "run_times": {"this_property": ["Our DFT code, r²SCAN DFPT permittivity and Born charges with their ground state (7 atoms, 5×5×5 k-mesh, further k-points of its own for the field's response): 19 s on 16 vCPUs (AMD EPYC).", "Our DFT code, RPA@r²SCAN dielectric matrix at one q-point with its ground state (7 atoms, 4 k-points, 706 empty bands, 150 eV screening cutoff): 9 s on 16 vCPUs (AMD EPYC).", "Our DFT code, DD-RSH-CAM single point (7 atoms, 4×4×4 k-mesh): 47 s on 16 vCPUs (Intel Xeon Platinum 8124M).", "Our DFT code, DD-RSH-CAM's screened stand-in single point with band energies (7 atoms, 4×4×4 k-mesh, bands at 2 k-points): 31 s on 16 vCPUs (AMD EPYC).", "Our DFT code, r²SCAN single point (7 atoms, 4×4×4 k-mesh): 7 s on 4 vCPUs (Intel Xeon 6975P-C).", "Our DFT code, HSE06 single point with band energies (7 atoms, 4×4×4 k-mesh, bands at 2 k-points): 39 s on 16 vCPUs (Intel Xeon).", "Our DFT code, r²SCAN single point with band energies (7 atoms, 128 k-points, bands at 4 k-points): 8 s on 4 vCPUs (Intel Xeon 6975P-C).", "Our DFT code, r²SCAN DFPT Γ-point phonons, permittivity and Born charges with their ground state (7 atoms, 5×5×5 k-mesh, further k-points of its own for the field's response): 28 s on 16 vCPUs (AMD EPYC).", "pydefect, finite-size charge corrections, 17 runs: 2 to 4 s each on 4 vCPUs (AMD EPYC), summing to 45 s.", "Its runs, timed or not, include those on the perfect crystal, and the semilocal search for the defect's structures."]}}